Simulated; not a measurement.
{"material": "amorphous SiO₂/largely crystalline HfO₂ with an oxide layer of 50% Bi and 50% Sc, at 3.6×10¹⁴ cations/cm²", "family": "thinner and thicker dipole layers between amorphous silica and largely crystalline hafnia", "design": {"dopant": "Sc", "codopant": "Bi", "share": 50, "cations": 4}, "added_cations_1e14_per_cm2": {"Bi": 1.81, "Sc": 1.81}, "method": "Learned potentials made this structure. NEP89 quenched the two films, and PET-MAD relaxed them, and then, with every mass set to 25 u, melted the middle of the stack at 5000 K, held it at 3200 K for 4.5 ps, cooled it to 1400 K in 9 ps and then to 100 K, and relaxed it. r²SCAN at 500 eV (PAW, Γ point, dipole correction) then relaxed it for up to 12 steps, towards 0.12 eV/Å. Atoms tagged 0 stayed where the potentials put them, and those tagged 2 moved as one body. The undoped stacks' and crystalline oxides' values were calculated beforehand in the DFT code, with the same PAW files. A threshold shift is the vacuum step of a blank, which is the same stack with a layer of HfO₂, less this stack's. The blank's layer has as many cations as this one. What HSE06 adds to the blank is taken from a blank with eight. No cell was tested for whether bonds still join the silica to the hafnia.", "check_against_measurements": "At this dose the method failed its check. With La, Al and Y, mean shifts from the blank were 0.165 V off, where predicting no shift gives 0.166, though the three came out in the measured order. From the stack with no layer, which wasn't the check's zero, they were 0.05 V off. The measured values were interpolated or scaled from other doses, and the other elements and quantities are unchecked at this one. No measured shift was compared for Bi. Measured with Sc alone, in other stacks: −0.05 V for a whole film of its oxide, with fixed charge taken out (Adachi et al., ECS Transactions 11(4), 157, 2007).", "limits": "There is no silicon channel, gate metal or fixed charge, and the layer was put at the interface by hand. The potentials have no explicit long-range electrostatics. PET-MAD's energies favour large dipoles more than r²SCAN's do, so it probably exaggerates differences between layers. The slab's free faces can set its gap. The melt's height is fixed by an assumed volume for each oxide, which the added thickness mostly repeats.", "note": "This is one small glass. Its step scatters from glass to glass by 0.6 to 1.2 V, depending on the layer, so only the mean of many is a prediction. A state's shares are as the DFT code divides it among the atoms, and another division would give other shares.", "zero_of_the_shifts": "The blank only adds HfO₂ to HfO₂, which should shift nothing, yet its vacuum step lies 0.21 ± 0.05 V from that of the stack with no layer, for an unknown cause. So the zero of these shifts is unsure by about that much, and those from the blank were mostly more negative than the measured ones.", "threshold_shift_of_all_cells_V": {"mean": -0.332, "standard_error": 0.062, "cells": 126, "mean_from_the_stack_with_no_layer": -0.119}, "r2SCAN": {"vacuum_step_hafnia_less_silica_eV": 0.67, "slab_gap_eV": 2.62, "highest_filled_state_shares": {"O": 0.94, "Si": 0.01, "Hf": 0.05, "Sc": 0.0, "Bi": 0.0}, "lowest_empty_state_shares": {"O": 0.44, "Si": 0.04, "Hf": 0.0, "Sc": 0.0, "Bi": 0.52}, "threshold_shift_V": -2.625, "largest_force_left_eV_per_angstrom": 0.696, "dopants": {"Bi": {"effective_coordination_number": 2.93, "oxygen_bond_angstrom": 2.109, "share_of_its_oxygens_on_Si": 0.83, "share_of_its_oxygens_on_Hf": 0.17}, "Sc": {"effective_coordination_number": 4.94, "oxygen_bond_angstrom": 2.114, "share_of_its_oxygens_on_Si": 0.1, "share_of_its_oxygens_on_Hf": 0.9}}, "Si_O_Si_bridges": 43, "oxygens_on_one_Si": 10, "O_O_bonds": 0}, "structure_from_the_learned_potentials": {"cell_angstrom": [10.5, 10.5, 28.0], "elements": "O O O O O Si O Si O O O O Si O Si O Si O Si O O O O Si O Si Si Si O Si O O O Si O Si Si O Si Si O O Si O O Si O Si O O O O O O O Si Si O O O O Si O O O O O O Si O O Si O O O O Hf O Hf Hf Hf Hf O O O O O O O Hf O O O O O O Hf O Hf Hf O O O O O O Hf O O O O Hf O Hf O O O Hf O Hf O O O O Hf O O O O O Hf Hf Hf O O Hf Hf O O Hf O Hf Hf Hf O Sc O Bi O Sc O O O Bi", "tags": "1110100010101001100111111110100100011111110100100011001110100000010000101121112222212122212111212212111121221121212122222211221222121111121121121111111111", "positions_angstrom": [[4.62, 1.245, 10.8], [2.69, 7.734, 9.995], [9.151, 7.485, 12.211], [7.817, 4.798, 8.1], [1.726, 1.866, 14.673], [1.522, 1.25, 6.349], [5.402, 3.393, 7.843], [4.64, 0.647, 6.48], [10.175, 9.507, 13.552], [2.52, 8.545, 5.529], [4.074, 4.41, 9.892], [1.077, 5.396, 6.829], [4.623, 0.199, 9.572], [9.558, 6.74, 8.061], [8.636, 4.002, 6.943], [9.307, 1.165, 9.433], [2.596, 7.454, 11.63], [3.071, 0.876, 6.235], [10.462, 2.067, 8.702], [3.586, 8.212, 12.621], [2.962, 5.875, 11.743], [7.77, 6.926, 9.952], [4.308, 0.029, 13.186], [2.297, 3.06, 13.723], [10.144, 1.536, 11.919], [10.235, 8.683, 12.197], [3.784, 9.144, 13.977], [1.106, 8.886, 6.246], [2.708, 4.373, 14.534], [4.436, 5.568, 5.848], [0.708, 10.421, 5.786], [0.803, 2.764, 9.924], [4.964, 9.688, 5.846], [10.241, 6.297, 6.641], [1.336, 2.779, 5.743], [6.549, 4.647, 13.209], [4.389, 5.361, 11.175], [7.766, 0.67, 11.772], [3.735, 1.166, 12.188], [9.158, 0.61, 11.002], [5.213, 6.638, 10.624], [5.238, 4.514, 12.228], [2.011, 4.146, 6.376], [9.848, 9.62, 10.924], [1.316, 8.785, 7.873], [4.153, 4.334, 8.327], [2.171, 1.064, 11.661], [5.995, 3.208, 6.318], [0.04, 7.7, 5.863], [4.352, 5.691, 7.468], [9.316, 5.274, 10.412], [1.096, 7.856, 11.981], [7.597, 3.036, 6.213], [9.241, 5.176, 5.974], [3.071, 10.209, 9.361], [1.015, 2.222, 11.443], [8.483, 6.32, 11.408], [9.753, 3.099, 7.684], [7.477, 5.695, 12.416], [5.626, 4.54, 5.453], [3.855, 8.33, 7.768], [4.02, 8.399, 6.138], [4.667, 7.1, 5.402], [5.421, 1.825, 5.714], [1.115, 1.322, 7.894], [5.597, 9.468, 9.965], [2.792, 3.655, 7.729], [5.012, 0.698, 8.064], [2.661, 8.774, 8.79], [3.067, 4.83, 5.334], [3.709, 2.539, 13.042], [8.626, 5.834, 9.029], [3.923, 0.557, 17.101], [5.622, 3.153, 18.628], [2.187, 2.085, 22.665], [7.443, 5.771, 17.031], [5.71, 1.754, 17.18], [7.408, 3.308, 13.339], [7.437, 8.482, 22.238], [2.186, 5.896, 21.143], [0.437, 8.484, 22.241], [0.437, 3.232, 22.24], [7.437, 7.009, 20.85], [7.498, 2.952, 16.953], [0.436, 9.734, 20.656], [9.318, 1.246, 15.127], [0.438, 1.761, 20.85], [5.688, 7.337, 22.664], [0.437, 4.484, 20.658], [3.994, 9.658, 18.546], [9.185, 9.776, 22.611], [5.468, 2.48, 15.315], [0.334, 8.066, 16.929], [2.382, 8.43, 18.354], [9.186, 2.085, 22.664], [0.325, 5.569, 17.047], [3.938, 8.482, 22.241], [7.436, 1.76, 20.85], [4.461, 4.233, 15.393], [5.686, 5.896, 21.142], [7.715, 8.261, 16.7], [2.178, 3.162, 18.917], [9.153, 8.373, 18.825], [5.725, 0.346, 19.026], [2.186, 7.336, 22.666], [9.25, 0.382, 18.791], [5.686, 0.647, 21.14], [9.187, 7.335, 22.666], [5.52, 8.448, 18.014], [5.656, 5.607, 19.083], [3.935, 4.482, 20.659], [0.46, 9.447, 18.457], [7.436, 9.733, 20.654], [0.666, 0.165, 14.835], [3.935, 9.732, 20.657], [3.693, 3.162, 16.972], [2.184, 9.777, 22.614], [2.186, 0.647, 21.141], [0.437, 7.01, 20.851], [9.187, 0.648, 21.139], [5.686, 2.086, 22.665], [5.686, 4.528, 22.616], [2.334, 9.51, 14.624], [2.22, 5.711, 18.932], [7.436, 3.232, 22.241], [3.937, 1.76, 20.851], [0.428, 2.746, 17.084], [3.936, 7.009, 20.854], [7.434, 4.483, 20.657], [2.184, 4.527, 22.617], [7.371, 4.367, 18.492], [9.187, 5.896, 21.142], [7.396, 9.501, 18.37], [4.098, 5.752, 16.789], [7.303, 0.452, 16.98], [2.19, 1.788, 17.462], [3.973, 4.494, 18.584], [9.186, 4.526, 22.614], [2.122, 0.414, 19.014], [9.088, 1.751, 17.213], [5.687, 9.778, 22.614], [0.374, 4.211, 18.556], [9.16, 6.912, 17.408], [3.937, 3.232, 22.242], [9.13, 3.173, 18.781], [5.95, 7.278, 16.367], [5.976, 5.323, 14.577], [7.436, 1.304, 13.894], [1.31, 3.418, 12.483], [1.969, 6.788, 17.231], [9.164, 5.668, 19.038], [4.814, 8.447, 15.016], [0.7, 0.224, 16.851], [5.889, 7.687, 9.022]]}, "structure_after_r2SCAN": {"cell_angstrom": [10.5, 10.5, 28.0], "elements": "O O O O O Si O Si O O O O Si O Si O Si O Si O O O O Si O Si Si Si O Si O O O Si O Si Si O Si Si O O Si O O Si O Si O O O O O O O Si Si O O O O Si O O O O O O Si O O Si O O O O Hf O Hf Hf Hf Hf O O O O O O O Hf O O O O O O Hf O Hf Hf O O O O O O Hf O O O O Hf O Hf O O O Hf O Hf O O O O Hf O O O O O Hf Hf Hf O O Hf Hf O O Hf O Hf Hf Hf O Sc O Bi O Sc O O O Bi", "tags": "1110100010101001100111111110100100011111110100100011001110100000010000101121112222212122212111212212111121221121212122222211221222121111121121121111111111", "positions_angstrom": [[4.484, 1.45, 10.682], [2.628, 7.792, 10.04], [9.165, 7.589, 12.148], [7.817, 4.798, 8.1], [1.742, 2.248, 14.599], [1.522, 1.25, 6.349], [5.402, 3.393, 7.843], [4.64, 0.647, 6.48], [10.175, 9.664, 13.501], [2.52, 8.545, 5.529], [3.928, 4.522, 9.865], [1.077, 5.396, 6.829], [4.552, 0.287, 9.579], [9.558, 6.74, 8.061], [8.636, 4.002, 6.943], [9.326, 1.111, 9.363], [2.659, 7.602, 11.69], [3.071, 0.876, 6.235], [10.462, 2.067, 8.702], [3.576, 8.571, 12.576], [3.24, 6.085, 11.89], [7.762, 6.873, 9.989], [4.122, 0.468, 13.145], [2.156, 3.423, 13.557], [9.997, 1.648, 11.835], [10.299, 8.749, 12.208], [3.733, 9.556, 13.909], [1.106, 8.886, 6.246], [2.444, 4.842, 14.228], [4.436, 5.568, 5.848], [0.708, 10.421, 5.786], [0.72, 2.878, 9.869], [4.964, 9.688, 5.846], [10.241, 6.297, 6.641], [1.336, 2.779, 5.743], [6.598, 4.643, 13.093], [4.5, 5.471, 11.058], [7.765, 0.497, 11.651], [3.579, 1.521, 12.058], [9.174, 0.57, 10.938], [5.178, 6.759, 10.358], [5.545, 4.534, 11.816], [2.011, 4.146, 6.376], [10.036, 9.67, 10.89], [1.316, 8.785, 7.873], [4.153, 4.334, 8.327], [2.023, 1.263, 11.602], [5.995, 3.208, 6.318], [0.04, 7.7, 5.863], [4.352, 5.691, 7.468], [9.474, 5.348, 10.337], [1.137, 7.843, 12.121], [7.597, 3.036, 6.213], [9.241, 5.176, 5.974], [3.037, 10.234, 9.323], [0.842, 2.391, 11.407], [8.634, 6.309, 11.411], [9.753, 3.099, 7.684], [7.862, 5.441, 12.425], [5.626, 4.54, 5.453], [3.855, 8.33, 7.768], [4.02, 8.399, 6.138], [4.667, 7.1, 5.402], [5.421, 1.825, 5.714], [1.115, 1.322, 7.894], [5.52, 9.584, 10.068], [2.792, 3.655, 7.729], [5.012, 0.698, 8.064], [2.661, 8.774, 8.79], [3.067, 4.83, 5.334], [3.51, 2.993, 12.703], [8.626, 5.834, 9.029], [3.755, 1.666, 16.66], [5.527, 4.396, 18.216], [2.043, 3.35, 22.204], [7.414, 6.841, 16.546], [5.567, 2.916, 16.804], [7.289, 3.225, 13.397], [7.293, 9.748, 21.777], [2.041, 7.161, 20.681], [0.292, 9.749, 21.779], [0.293, 4.497, 21.779], [7.293, 8.275, 20.389], [7.385, 4.033, 16.528], [0.292, 10.999, 20.194], [9.289, 1.596, 14.787], [0.293, 3.026, 20.389], [5.543, 8.603, 22.203], [0.293, 5.749, 20.196], [3.814, 10.863, 18.138], [9.04, 11.042, 22.15], [5.134, 3.438, 14.934], [0.105, 9.469, 16.288], [2.17, 9.638, 17.872], [9.041, 3.35, 22.202], [0.245, 6.9, 16.563], [3.793, 9.748, 21.78], [7.291, 3.025, 20.388], [4.221, 5.194, 14.956], [5.542, 7.161, 20.681], [7.481, 9.37, 16.428], [1.982, 4.372, 18.41], [9.078, 9.556, 18.393], [5.569, 1.597, 18.562], [2.042, 8.601, 22.205], [9.027, 1.601, 18.405], [5.541, 1.912, 20.678], [9.042, 8.601, 22.204], [5.383, 9.631, 17.858], [5.513, 6.913, 18.476], [3.79, 5.747, 20.198], [0.32, 10.639, 18.137], [7.292, 10.998, 20.193], [0.531, 0.418, 14.853], [3.79, 10.998, 20.196], [3.625, 4.248, 16.662], [2.04, 11.043, 22.153], [2.041, 1.912, 20.679], [0.292, 8.276, 20.39], [9.042, 1.913, 20.678], [5.542, 3.352, 22.204], [5.541, 5.793, 22.155], [2.306, 9.699, 14.699], [2.088, 6.947, 18.445], [7.292, 4.497, 21.779], [3.792, 3.025, 20.39], [0.27, 3.983, 16.523], [3.792, 8.274, 20.393], [7.29, 5.748, 20.196], [2.039, 5.792, 22.156], [7.294, 5.477, 18.044], [9.042, 7.162, 20.68], [7.246, 10.704, 17.986], [3.822, 6.824, 16.296], [7.146, 1.555, 16.486], [2.02, 2.921, 16.958], [3.797, 5.676, 18.135], [9.042, 5.791, 22.152], [2.014, 1.634, 18.598], [9.021, 2.867, 16.784], [5.543, 11.043, 22.152], [0.27, 5.452, 18.051], [9.023, 8.114, 16.941], [3.792, 4.497, 21.78], [9.057, 4.343, 18.313], [5.761, 8.165, 16.514], [5.888, 5.77, 14.045], [7.432, 1.205, 13.82], [1.043, 3.639, 12.386], [1.912, 8.043, 16.654], [9.052, 6.874, 18.56], [4.872, 9.049, 14.894], [0.482, 1.452, 16.652], [6.037, 7.939, 9.001]]}, "run_times": ["melt and quench of 2 cells with the learned potential PET-MAD, 64 runs (154 atoms): 2,175 to 4,203 s each on 4 vCPUs (AMD EPYC, Intel Xeon).", "r²SCAN relaxation, 128 runs (154 atoms): 75 to 1,168 s each on 16 vCPUs (AMD EPYC, Intel Xeon).", "HSE06 single point, 4 runs (154 atoms): 345 to 671 s each on 16 vCPUs (AMD EPYC, Intel Xeon)."]}